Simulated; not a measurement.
{"formula": "RbCdSbF6", "space_group": "P3", "property": "spin–orbit splittings at the band edges", "method": {"name": "r²SCAN with spin–orbit coupling", "program": "dft", "known_error": "In our tests on 11 semiconductors with no atom heavier than tellurium, r²SCAN's split-off energies were typically 5% under the measured ones (in Carrier and Wei, arXiv:cond-mat/0403409), while its gaps are usually too narrow, and its spin splittings have had only one test against measurement (Sakano et al., arXiv:1205.3005)."}, "notes": ["The bands, and so the gap, were made self-consistent with spin–orbit coupling, with no atom moved.", "Coordinates of k are in the reciprocal axes of the conventional cell.", "The remaining notes are on the crystal's structure and ground state.", "The gap of a halide in r²SCAN is typically 25 to 35% too narrow, by our tests."], "caution": "The crystal's structure or ground state is in some doubt; see the notes after the results.", "structure": {"cell": {"a": 6.173, "c": 4.627}, "sites": [["Rb", "1a", 0, 0, 0], ["Cd", "1b", "1/3", "2/3", 0.3709], ["Sb", "1c", "2/3", "1/3", 0.4459], ["F", "3d", 0.0336, 0.3215, 0.5544], ["F", "3d", 0.4531, 0.3962, 0.1546]], "relaxed_in": "r²SCAN", "starting_structure": "a calculated one from the Alexandria database"}, "values": {"r²SCAN_gap_without_the_coupling_eV": 4.38, "r²SCAN_gap_with_the_coupling_eV": 4.36, "valence_top_at": "near k = (0.67, −0.33, 0.46)", "conduction_bottom_at": "near k = (0.46, 0, 0)", "valence_spin_splitting_meV": 2, "conduction_spin_splitting_meV": 21, "conduction_spin_splitting_coefficient_α_eV_Å": 0.22}, "ground_state": {"method": "r²SCAN", "program": "dft", "energy_above_hull_meV_per_atom": 94, "magnetic_order": "none"}, "notes_on_the_results": {"notes": ["Without the coupling, neither edge is a threefold level that lies clear of the other bands, so no split-off energy is given.", "Spins at the valence edge: the band's two branches lie 2.2 meV apart. The edge is a valley away from the k-points at which time reversal makes them meet, so it has no linear coefficient.", "Spins at the conduction edge: the band's two branches lie 21 meV apart. The edge lies 0.049 Å⁻¹ from M, where time reversal makes them meet, and 5.1 meV lower than the band there. Near M they part by 2αk, with a linear coefficient α of 0.22 eV Å roughly along [3 1 0], 0.17 roughly along [0 3 1], and next to nothing at right angles to both. The spins mix Rashba's pattern with Dresselhaus's. Their component along any one axis makes up at most 61% of their squared length, with each direction of k weighted by its splitting squared. The points that are equivalent to it, or nearly, have other axes, and over them all the share is 38%. Rashba's pattern makes up 45% of the spins' squared length, with the same weights.", "The remaining notes are on the crystal's structure and ground state.", "The crystal's relaxation moved far from the starting structure."]}, "run_times": {"this_property": ["r²SCAN+SOC single point with band energies (9 atoms, 80 k-points, with a search for the band edges over many further k-points): 14 s on 16 vCPUs (Intel Xeon)."]}}